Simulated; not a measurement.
{"formula": "Ba2CdRuO6", "space_group": "C2/m", "property": "band gap", "method": {"name": "HSE06, without phonons or spin–orbit coupling", "program": "dft", "known_error": "In our one test on a magnet of a 4d or 5d metal HSE06's gap was about 2 eV wider than the measured one, and in 44 magnetic insulators of 3d metals it missed by 0.7 eV on average."}, "notes": ["The least direct gap is taken within one spin.", "Coordinates of k are in the reciprocal axes of the conventional cell.", "The remaining notes are on the crystal's structure and ground state.", "Without a U, r²SCAN can turn an insulating oxide or halide with moments into a metal.", "r²SCAN can give a metal moments that are too large, or that the real one lacks, and can choose the wrong order."], "caution": "Some of these results are doubtful; see the notes after them.", "values": {"band_gap_eV": 0.96, "gap_type": "indirect", "valence_top_at": "zone-boundary point k = (1, 0, 0)", "conduction_bottom_at": "zone-boundary point k = (1, 0, −0.5)", "least_direct_gap_eV": 1.2, "least_direct_gap_at": "zone-boundary point k = (1, 0, −0.5)"}, "structure": {"cell": {"a": 10.166, "b": 5.866, "c": 5.889, "beta": 125.35}, "sites": [["Ba", "4i", 0.25, 0, 0.7496], ["Cd", "2a", 0, 0, 0], ["Ru", "2d", 0, 0.5, 0.5], ["O", "4i", 0.2699, 0, 0.2426], ["O", "8j", 0.014, 0.2693, 0.2843]], "relaxed_in": "r²SCAN", "starting_structure": "a calculated one from the Alexandria database"}, "ground_state": {"method": "r²SCAN", "program": "dft", "energy_above_hull_meV_per_atom": 6, "band_gap_eV": 0.0, "magnetic_order": "ferromagnetic"}, "notes_on_the_results": {"notes": ["Both edges belong to the majority spin.", "HSE06 can hold up moments and open a false gap in a compound of a 4d or 5d metal that is really a metal, as many ruthenates and molybdates are.", "The structure was relaxed as a metal's, since r²SCAN leaves it no gap.", "The remaining notes are on the crystal's structure and ground state.", "The ground state leaves out spin–orbit coupling, which is strong on Ru, and can change or remove the moments, and with them the order and any gap."]}, "run_times": {"this_property": ["HSE06 single point with band energies, 2 runs (10 atoms, 5×5×5 k-mesh, bands at 12 k-points, spin-polarised): 58 to 76 s each on 16 vCPUs (AMD EPYC).", "PBEsol+U single point, 4 runs (10 atoms, 16 k-points, spin-polarised): 6 to 8 s each on 4 vCPUs (Intel Xeon), summing to 28 s.", "PBEsol+U search for the lowest filling of the orbitals (10 atoms, 16 k-points, spin-polarised, light settings): 56 s on 4 vCPUs (Intel Xeon 6975P-C).", "Together these used 41 vCPU-minutes."]}}